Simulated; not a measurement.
{"formula": "Hg2TcF6", "space_group": "P-1", "property": "altermagnetism and spin splitting", "method": {"name": "r²SCAN", "program": "dft", "known_error": "Its classing of a given order agreed with a second analysis for all 137 antiferromagnets in our tests, so it is as sure as the calculated order and structure."}, "notes": ["These values belong to the calculated collinear order, which may well not be the real one, and another order would have others.", "The values leave out spin–orbit coupling.", "The remaining notes are on the crystal's structure and ground state.", "r²SCAN can choose the wrong magnetic order, or give one to a crystal that really has none."], "caution": "The crystal's structure or ground state is in some doubt; see the notes after the results.", "values": {"is_altermagnet": false, "largest_spin_moment_within_a_sphere_μB": 1.7}, "structure": {"cell": {"a": 4.99, "b": 5.192, "c": 5.89, "alpha": 101.87, "beta": 100.11, "gamma": 95.6}, "sites": [["Hg", "2i", 0.422, 0.383, 0.6503], ["Tc", "1a", 0, 0, 0], ["F", "2i", 0.0738, 0.668, 0.8231], ["F", "2i", 0.2038, 0.9402, 0.2921], ["F", "2i", 0.3295, 0.1945, 0.9391]], "relaxed_in": "r²SCAN", "starting_structure": "a calculated one from the Alexandria database"}, "ground_state": {"method": "r²SCAN", "program": "dft", "energy_above_hull_meV_per_atom": 0, "magnetic_order": "antiferromagnetic", "kind_of_order_is_decided_in_this_method": false}, "notes_on_the_results": {"notes": ["In the calculated order, spins are parallel out to 4.99 Å, and opposed in half of the Tc–Tc pairs at 5.19 Å and in half at 5.89 Å. The real crystal's pattern can be another.", "It isn't an altermagnet, since a translation takes one spin's atoms to the other's, which makes the two spins' bands the same at every k-point. None of the orders that were searched is one.", "The remaining notes are on the crystal's structure and ground state.", "The crystal's relaxation began in space group C2/m with 9 atoms in the primitive cell, and didn't keep that symmetry.", "The pattern of the opposed spins is in doubt, since the order that was lowest in rougher runs seems to lack a change of structure by which the ground state gained.", "Without a U, the gap in r²SCAN of a compound with moments on an open d shell can be several times too narrow."]}}